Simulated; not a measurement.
{"formula": "In6TeO12", "space_group": "R-3", "property": "surface energy and band edges", "of": {"face": "(1 0 -1 1)", "termination": "InO2, with In at 0.53 Å beneath it as cut"}, "method": {"name": "r²SCAN on a slab, with HSE06 for the band edges that are marked so", "program": "dft", "known_error": "In our tests on ten faces, ionisation energies were on average 0.4 eV off in HSE06 and 0.8 in r²SCAN, and up to 1.1 and 1.7 too low (MgO), and seven faces' affinities 0.3 and 0.4 eV off on average, and up to 0.9 and 1.2; the surface energy is untested."}, "notes": ["The band edges are the crystal's own, and leave out the face's states in the gap.", "The cut breaks 20.8 In–O (2.23 to 2.25 Å) bonds per nm², for the two new faces together.", "The slab is bare and stoichiometric. A learned potential (PET-OMat) chose its cut and starting positions, from which r²SCAN relaxed it, with its middle held. A reconstruction may have been missed.", "The values leave out spin–orbit coupling.", "The remaining notes are on the crystal's structure and ground state.", "The gap of an oxide of Zn, Cd, In or tetravalent Sn in r²SCAN is often half the real one."], "values": {"surface_energy_J_per_m2": 1.27, "ionisation_energy_eV": 7.32, "electron_affinity_eV": 5.41, "ionisation_energy_hse06_eV": 8.05, "electron_affinity_hse06_eV": 5.18, "gap_at_face_eV": 1.09, "filled_surface_states_above_valence_top_eV": 0.83, "tensile_surface_stress_averaged_over_directions_N_per_m": -0.9, "outer_atoms_move_out_from_slab_middle_A": {"In": -0.2, "O": {"least": -0.07, "greatest": 0.05}}}, "structure": {"cell": {"a": 9.479, "c": 9.016}, "sites": [["In", "18f", 0.0361, 0.2507, 0.6447], ["Te", "3a", 0, 0, 0], ["O", "18f", 0.0221, 0.2207, 0.3962], ["O", "18f", 0.0272, 0.1839, 0.8842]], "relaxed_in": "r²SCAN", "starting_structure": "a calculated one from the Materials Project", "slab": {"atoms": 57, "thickness_A": 18.2, "surface_cell": {"a": 6.24, "b": 6.24, "gamma": 98.8}}}, "ground_state": {"method": "r²SCAN", "program": "dft", "energy_above_hull_meV_per_atom": 4, "magnetic_order": "none"}, "run_times": {"this_property": ["The learned potential PET-OMat, first guess at the structure, which DFT may not use (19 atoms): 10 s on 4 vCPUs (AMD EPYC).", "The learned potential PET-OMat, screening and relaxations of candidate slabs, 3 runs (at most 128 atoms): from 1.9 min (1 face) to 8.4 min (14 faces) on 16 vCPUs (AMD EPYC), summing to 13 min.", "r²SCAN relaxation in a fixed cell, 8 runs (cell with vacuum): from 18 s (38 atoms, 9 k-points, 6 steps) to 4.4 min (171 atoms, 8 k-points, 6 steps) on 16 vCPUs (AMD EPYC), summing to 10 min.", "r²SCAN single point, 11 runs: from 16 s (19 atoms, 190 k-points) to 2.6 min (171 atoms, 10 k-points, cell with vacuum) on 16 vCPUs (AMD EPYC), summing to 9.1 min.", "r²SCAN single point, 4 runs: from 13 s (19 atoms, 4×4×4 k-mesh) to 46 s (19 atoms, 72 k-points) on 4 vCPUs (AMD EPYC), summing to 1.8 min.", "r²SCAN single point with band energies, 4 runs (cell with vacuum): from 47 s (57 atoms, 16 k-points, bands at 20 k-points) to 6.7 min (171 atoms, 10 k-points, bands at 11 k-points) on 16 vCPUs (AMD EPYC), summing to 11 min.", "r²SCAN single point with band energies (19 atoms, 54 k-points, bands at 1 k-point): 12 s on 4 vCPUs (AMD EPYC).", "HSE06 single point with band energies (19 atoms, 54 k-points, bands at 2 k-points): 46 s on 16 vCPUs (AMD EPYC).", "HSE06 single point, 2 runs (4 k-points, cell with vacuum): 4.3 min (38 atoms) and 17 min (76 atoms) on 16 vCPUs (AMD EPYC).", "HSE06 single point (114 atoms, 3 k-points, cell with vacuum): 1.7 h on 32 vCPUs (AMD EPYC).", "Together these used 73 vCPU-hours.", "These runs were for 4 cuts of its faces together."]}}